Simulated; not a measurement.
{"formula": "MgNi3C", "space_group": "Pm-3m", "property": "sound speeds, the Debye temperature, and rough estimates of the thermal conductivity", "method": {"name": "Christoffel's equation for sound, starting from the crystal as relaxed in AM05", "program": "VASP 6.6.1", "run_in": "AM05", "by_quantity": ["Debye temperature, longitudinal speed of sound, transverse speed of sound: AM05, from the elastic constants"], "in_general": "The elastic constants, from strained cells in the ground state's own method, give the speeds and the Debye temperature. Cahill's model gives the conductivity of a glass, and Slack's formula a rough one for the crystal, with no scattering calculated and the anharmonicity guessed from Poisson's ratio. In our test on 51 measured crystals, with r²SCAN's elastic constants, Slack's was typically off by a factor of 2.6, either way. The ground state's own program gives the stresses. Our own scripts fit the elastic constants to them, and apply the published formulas."}, "values": {"longitudinal_sound_speed_of_a_polycrystal_in_km/s": 6.49, "shear_sound_speed_of_a_polycrystal_in_km/s": 3.1, "Debye_mean_of_the_sound_speeds_in_km/s": 3.4, "highest_sound_speed_in_any_direction_in_km/s": 7.3, "lowest_sound_speed_in_any_direction_in_km/s": 2.48, "acoustic_impedance_of_a_polycrystal_in_MRayl": 42.7, "Debye_temperature_from_the_elastic_constants_in_K": 459, "least_lattice_thermal_conductivity_at_300_K_by_Cahill's_model_in_W/(m_K)": 1.19, "lattice_thermal_conductivity_at_300_K_by_Slack's_formula_in_W/(m_K)": null}, "structure": {"cell": {"a": 3.77}, "sites": [["Mg", "1a", 0, 0, 0], ["Ni", "3c", 0, 0.5, 0.5], ["C", "1b", 0.5, 0.5, 0.5]], "relaxed_in": "AM05", "starting_structure": "a calculated one from the Materials Project"}, "notes_on_the_results": {"notes": ["Sound, from the elastic constants by VASP's AM05: in a polycrystal 6.49 km/s lengthwise and 3.10 in shear, from a bulk modulus of 192 GPa, a shear modulus of 63.4 GPa and a density of 6.58 g/cm³. Its acoustic impedance is 42.7 MRayl.", "The three waves' speeds in km/s are 7.30, 2.48 and 2.48 along a. Over all directions they range from 2.48 to 7.30.", "Debye temperature: 459 K, from a mean speed of 3.40 km/s, which is over the single crystal's directions and weights the slowest waves most.", "Cahill's model gives 1.19 W/(m K) at 300 K for the conductivity that its lattice would have as a glass, which is roughly the least that it could have.", "In AM05 it is a metal, whose electrons carry and scatter heat, so Slack's estimate is left out."]}, "run_times": {"this_calculation": ["The learned potential PET-OMat, finite-difference Hessian to precondition DFT's relaxation, 2 runs (5 atoms): 1 s each on 4 vCPUs (AMD EPYC).", "VASP, AM05 relaxation in a fixed cell for the elastic constants, 2 runs (5 atoms, 18×18×18 k-mesh, 1 step): 3.6 to 5.2 min each on 16 vCPUs (Intel Xeon).", "Together these used 2.4 vCPU-hours."]}}